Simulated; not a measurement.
{"formula": "In4GaBr5", "space_group": "I4/m", "property": "refractive index and optical absorption", "method": {"name": "r²SCAN+rVV10 by independent particles, moved to HSE06's gap, without excitons, local fields, phonons or spin–orbit coupling", "program": "dft", "known_error": "In our tests on 54 crystals with direct gaps over 1.2 eV, it missed the refractive index measured below the gap by 3% on average, while Abbe numbers were about a quarter too high, and absorption near the edge was often only half the measured."}, "notes": ["The onsets share the error of HSE06's gap. In our tests on 31 oxides and halides of Zn, Cd, Ga, In, Ge, Sn or Sb, HSE06's gap was nearly always narrower than the measured one, by 0.55 eV on average.", "Coordinates of k are in the reciprocal axes of the conventional cell.", "The remaining notes are on the crystal's structure and ground state.", "The gap of a halide in r²SCAN+rVV10 is typically 25 to 35% too narrow, by our tests."], "caution": "Some of these results are doubtful; see the notes after them.", "values": {"refractive_index_at_long_wavelengths": 2.48, "electronic_permittivity": 6.14, "refractive_index_at_589_nm": 2.84, "birefringence_at_long_wavelengths": 0.003, "birefringence_at_589_nm": 0.004, "abbe_number": null, "onset_of_direct_absorption_at_1_per_μm_eV": 1.89, "onset_above_band_gap_eV": 0.01, "onset_of_direct_absorption_at_10_per_μm_eV": 2.74, "direct_absorption_at_589_nm_per_μm": 4.1, "efficiency_of_an_ideal_solar_cell_0.5_μm_thick_by_direct_absorption_percent": 24.7}, "structure": {"cell": {"a": 10.279, "c": 6.372}, "sites": [["In", "8h", 0.1912, 0.4091, 0], ["Ga", "2a", 0, 0, 0], ["Br", "2b", 0, 0, 0.5], ["Br", "8h", 0.1211, 0.7311, 0]], "relaxed_in": "r²SCAN+rVV10", "starting_structure": "a calculated one from the Alexandria database"}, "ground_state": {"method": "r²SCAN+rVV10", "program": "dft", "energy_above_hull_meV_per_atom": 100, "magnetic_order": "none"}, "notes_on_the_results": {"notes": ["Every transition is moved up by 0.37 eV, which makes the least direct gap 1.87 eV, as in HSE06. That is also its band gap.", "The transition across r²SCAN+rVV10's least direct gap, at the zone-boundary point k = (0.5, 0, 0.5), is allowed: its Kane energy 2|p|²/m is 1.31 eV, as a mean over polarisations (1.4 across c and 1.0 along c).", "The polarisations' onsets lie close together: their spread, from where one reaches 1 per μm to where all do, is 0.01 eV.", "Up to 9 eV, the mean ε₂, smoothed by 0.1 eV, has a peak of 10 at 4.9 eV.", "Light of 589 nm lies above the direct gap, so the index there is the real part of a complex one, which we haven't tested and which can change fast with the wavelength. The mean index rises by 0.0205 from 656 to 486 nm, for an Abbe number of 89.5, which doesn't count, since the crystal absorbs at or near those wavelengths.", "Sunlight (AM1.5G) offers 17.6 mA/cm² above the band gap of 1.87 eV, of which a film 500 nm thick on a mirror, with no reflection at its front, absorbs 17.0. With only the radiative loss of a perfect absorber with that gap, a film's efficiency would be 24.7%.", "The remaining notes are on the crystal's structure and ground state.", "The crystal's relaxation began in space group I4 with 10 atoms in the primitive cell, and ended within 0.03 Å of the higher symmetry of space group I4/m."]}, "run_times": {"this_property": ["HSE06 single point with band energies (10 atoms, 45 k-points, bands at 2 k-points): 35 s on 16 vCPUs (Intel Xeon).", "r²SCAN+rVV10 single point with independent-particle optics (10 atoms, 45 k-points, 109 bands, k·p interpolation between the k-points): 1.7 min on 4 vCPUs (Intel Xeon).", "r²SCAN+rVV10 single point with independent-particle optics (10 atoms, 45 k-points, 1 k-point for the optics, 21 empty bands): 82 s on 4 vCPUs (Intel Xeon).", "Together these used 22 vCPU-minutes."]}}